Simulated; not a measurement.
{"formula": "YCrCl6", "space_group": "C2", "property": "magnetic ordering temperature, exchange couplings and magnons", "method": {"name": "r²SCAN+U+rVV10 (U = 1 eV on Cr) fit to collinear orders' energies, with a classical Monte Carlo", "program": "The DFT code and UppASD 6.0.2", "known_error": "On oxides and fluorides with a U it was mostly too low, and came within a quarter of the measured ordering temperature for 7 of 9 in our first test but only 1 of 11 in a second, where it gave 0.1 to 2 times the measured one, and it was far too high for a ferromagnetic iodide."}, "notes": ["These values belong to the calculated collinear order, which may well not be the real one, and another order would have others.", "The couplings are from the energies of collinear orders, with the relaxed crystal held. 16 runs were made, in cells of up to 32 atoms. The k-meshes have 12 to 24 points.", "The model leaves out anisotropy, which can hold a collinear order against a small gain.", "The Curie–Weiss temperature is much rougher than an ordering temperature, and can have the wrong sign where couplings compete.", "A coupling's neighbours are the number of such pairs that an atom of its first site has, on average.", "With the same couplings, quantum spins S would have mean-field and Curie–Weiss temperatures (S + 1)/S times as large as these classical ones.", "With a U the couplings and magnons may still be too strong. Classical spins order too low, which can hide that in the temperature.", "The remaining notes are on the crystal's structure and ground state.", "In our tests on five chlorides and bromides, the gap in r²SCAN with a U was up to 1.5 eV too narrow.", "r²SCAN+U+rVV10 can choose the wrong magnetic order, or give one to a crystal that really has none."], "caution": "Some of these results are doubtful; see the notes after them.", "values": {"curie_temperature_K": null, "mean_field_temperature_K": null, "curie_weiss_temperature_K": 1.3, "model_keeps_the_order": false, "magnon_bandwidth_meV": null, "mean_spins_with_what_they_induce_μB": {"Cr": 3.0}, "chief_couplings": [{"pair": "Cr–Cr", "distance_Å": 6.2, "neighbours": 2, "J_meV": 0.02}, {"pair": "Cr–Cr", "distance_Å": 6.4, "neighbours": 4, "J_meV": 0.08}, {"pair": "Cr–Cr", "distance_Å": 6.4, "neighbours": 2, "J_meV": 0.05}, {"pair": "Cr–Cr", "distance_Å": 7.22, "neighbours": 2, "J_meV": -0.09}, {"pair": "Cr–Cr", "distance_Å": 8.11, "neighbours": 4, "J_meV": 0.02}]}, "structure": {"cell": {"a": 6.407, "b": 11.085, "c": 6.199, "beta": 110.13}, "sites": [["Y", "2a", 0, 0, 0], ["Cr", "2a", 0, 0.3324, 0], ["Cl", "4c", 0.2227, 0.3332, 0.7661], ["Cl", "4c", 0.2248, 0.1824, 0.2426], ["Cl", "4c", 0.2307, 0.4819, 0.2396]], "relaxed_in": "r²SCAN+U+rVV10 (U = 1 eV on Cr)", "starting_structure": "a calculated one from the Open Quantum Materials Database"}, "ground_state": {"method": "r²SCAN+U+rVV10", "program": "dft", "energy_above_hull_meV_per_atom": 33, "magnetic_order": "ferromagnetic", "kind_of_order_is_decided_in_this_method": false}, "notes_on_the_results": {"notes": ["They are fitted to E = −Σ J e·e over pairs of unit vectors, so a positive J favours parallel spins. There are 5 couplings, out to 8.1 Å, which take in those of longer bonds. The fit misses the energies by 0.00 meV per spin, where those energies span 0.47 meV per spin. One of the orders lies 0.07 meV per spin below the calculated order.", "All of one atom's couplings add up to: Cr +0.34 meV.", "Cooled in UppASD, the model ends in another collinear order, 0.07 meV per spin below this order. That gain is 30.3% of the cooled state's energy. In that state the Cr–Cr pairs at 7.22 Å that are parallel in this order have a mean cosine of −1.00, and the Cr–Cr pairs at 8.11 Å that are parallel in this order have a mean cosine of −1.00.", "In a classical Monte Carlo (UppASD) the cooled state orders at 1.2 K, against 1.9 K in mean field. Since that state isn't the collinear order that was calculated, neither of its temperatures is given as a value.", "The remaining notes are on the crystal's structure and ground state.", "The magnetic order is undecided, since the lowest states are too close to rank with confidence.", "The gap depends on the order: in r²SCAN+U+rVV10 and on the same k-points, another state, with opposed spins and no net moment, has a gap that is 0.26 eV wider."]}, "run_times": {"this_property": ["r²SCAN+U+rVV10 single point, 6 runs (16 atoms, 24 k-points, spin-polarised): 15 to 61 s each on 4 vCPUs, summing to 3.7 min.", "r²SCAN+U+rVV10 single point, 10 runs (spin-polarised): from 10 s (16 atoms, 24 k-points) to 27 s (32 atoms, 16 k-points) on 16 vCPUs, summing to 3.0 min.", "UppASD, classical Heisenberg Monte Carlo temperature scan with the model's ground state (1 spin and 7 couplings per cell, supercells of some thousands of spins): 24 s on 16 vCPUs (Intel Xeon).", "Together these used 69 vCPU-minutes."]}}